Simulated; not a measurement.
{"formula": "BaPtAuBi2", "space_group": "P2_1/m", "property": "orbital make-up of the electronic states", "method": {"name": "r²SCAN+rVV10, with Löwdin's projections of the states", "program": "our DFT code", "known_error": "In our tests on 61 crystals, our DFT code and VASP agreed within 0.05 eV on a centre and 1 point on a share nine times in ten, but another choice of orbitals often changes a share by 10 to 60% of itself, and typically moves a centre by 0.1 eV, or by 0.3 for an early metal's d and 0.7 for a metal's p."}, "notes": ["Our DFT code projects the states on free atoms' orbitals, made orthogonal by Löwdin's method, and our own script averages over energy, so counts and shares are approximate.", "A shell's centre is the mean energy of the middle 80% of its filled states, over all its element's atoms, and its marks are the means around their 10% and 90% points. Its count includes its share of the bonds, so a formally empty shell has one too.", "Energies are from the Fermi level, and states are counted down to −12 eV, or −17 for Ba 5p, Bi 6s and Bi 6p. A shell may have gaps between its marks, so its centre is a mean and needn't be a level. Weight in a distant band can pull a mark far out, and the centre too.", "Densities of states are of both spins, and are converged to about 5%, except beside narrow peaks and in dips. Those at the Fermi level are averaged over about 0.1 eV, so beside a steep edge they take in its tail.", "The rest of the states lies in shells that aren't named, such as most elements' outer s, or in no orbital, as between the atoms. Most metals' empty p shells aren't projected on, so their neighbours' counts and shares take in part of that weight.", "The empty d shell of Ba is projected on for the shares, and not for the counts.", "The d shell of Ba is wide enough to take in part of the neighbours' states, so its weight at the Fermi level can be too high."], "values": {"filled_shells": {"Ba 5p": {"electrons_per_atom": 6.0, "centre_eV": -13.85, "lower_mark_eV": -14.0, "upper_mark_eV": -13.2}, "Pt 5d": {"electrons_per_atom": 9.2, "centre_eV": -3.25, "lower_mark_eV": -4.6, "upper_mark_eV": -1.7}, "Au 5d": {"electrons_per_atom": 9.8, "centre_eV": -4.49, "lower_mark_eV": -5.4, "upper_mark_eV": -3.2}, "Bi 6s": {"electrons_per_atom": 1.8, "centre_eV": -11.12, "lower_mark_eV": -12.4, "upper_mark_eV": -5.1}, "Bi 6p": {"electrons_per_atom": 3.7, "centre_eV": -3.16, "lower_mark_eV": -5.9, "upper_mark_eV": -0.6}}, "states_at_the_fermi_level_per_eV_per_atom": 0.31, "mean_states_per_eV_per_atom_in_ranges_from_the_fermi_level": {"−1.5 to 0 eV": 0.52, "−0.3 to 0 eV": 0.41, "0 to 0.3 eV": 0.29, "0 to 1.5 eV": 0.3}, "shares_at_the_fermi_level_percent": {"Bi 6p": 49, "Ba 5d": 15, "Pt 5d": 15, "Au 5d": 5, "Bi 6s": 4, "the rest": 12}, "states_at_the_fermi_level_per_eV_per_atom_of_its_element": {"Ba 5d": 0.24, "Pt 5d": 0.23, "Au 5d": 0.081, "Bi 6s": 0.03, "Bi 6p": 0.38}}, "structure": {"cell": {"a": 4.98, "b": 4.926, "c": 11.019, "beta": 91.3}, "sites": [["Ba", "2e", 0.2361, 0.25, 0.2463], ["Pt", "2e", 0.2526, 0.25, 0.6183], ["Au", "2e", 0.8022, 0.25, 1.0006], ["Bi", "2e", 0.2933, 0.25, 0.865], ["Bi", "2e", 0.748, 0.25, 0.501]], "relaxed_in": "r²SCAN+rVV10", "starting_structure": "a calculated one from the Open Quantum Materials Database"}, "ground_state": {"method": "r²SCAN+rVV10", "program": "our DFT code", "energy_above_hull_meV_per_atom": 0, "magnetic_order": "none"}, "notes_on_the_results": {"notes": ["Within 1.5 eV of the Fermi level the density of states, per eV and atom and averaged over about 0.1 eV, is highest (0.62) at −0.75 eV. Within 1.5 eV of the Fermi level it is lowest (0.22) at +1.10 eV.", "These states are calculated without spin–orbit coupling, which would split Au 5d, Ba 5p, Bi 6p and Pt 5d."]}, "run_times": {"this_property": ["Our DFT code, r²SCAN+rVV10 single point with density of states, 2 runs (10 atoms, 196 k-points, 1,014-point k-mesh for the density of states): 47 to 51 s each on 16 vCPUs (AMD EPYC).", "Of these, the runs added for the analysis of the shells (methods run: r²SCAN+rVV10) used 13 vCPU-minutes.", "Of these, the runs added for the analysis of the Fermi level (methods run: r²SCAN+rVV10) used 14 vCPU-minutes.", "A calculation may also rest on runs that weren't added for it."]}}